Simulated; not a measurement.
{"formula": "CaZr(PO4)2", "space_group": "C2/m", "property": "relaxed structure and formation energy", "method": {"name": "r²SCAN", "program": "dft", "known_error": "On oxides and halides in our tests, it missed measured formation enthalpies by 0.07 eV per atom and volumes by 1% on average. Its competing phases and elements may have used any of our builds. Put on one zero, their energies agreed within 0.13 meV per atom in nine of ten, but about one magnetic run in fifty ended in another state."}, "notes": ["A learned potential took the relaxation's first steps, and DFT finished it. No distortion of lower symmetry was looked for, except any that an order of spins or orbitals brings, so the crystal may be unstable against one.", "The hull is built from a list of measured and predicted phases of these elements, in the same method. Most of those were relaxed by a learned potential and then loosely by DFT, which in a few left the potential's cell as it was.", "In our tests the cohesive energies of 22 transition metals missed by 0.4 eV per atom on average, and a compound carries its elements' errors in proportion.", "A label such as O1 counts that element's sites, in the structure's order.", "Through its 6 O, Ca shares edges with 2 Zr, and corners with 6 P. Through its 6 O, Zr shares edges with 2 Ca, and corners with 6 P. Through its 4 O, P shares corners with 3 Ca and 3 Zr.", "The formation energy is relative to fcc Ca, ω-Zr (lower in r²SCAN than its usual form), black P (measured enthalpies usually start from red P or else from white P, which lies higher) and O₂ molecules.", "The gap in r²SCAN is typically 20 to 30% too narrow, by our tests."], "structure": {"cell": {"a": 8.202, "b": 5.353, "c": 7.196, "beta": 90.29}, "sites": [["Ca", "2a", 0, 0, 0], ["Zr", "2c", 0, 0, 0.5], ["P", "4i", 0.3578, 0, 0.7379], ["O", "4i", 0.2404, 0, 0.5706], ["O", "4i", 0.2755, 0, 0.923], ["O", "8j", 0.033, 0.2628, 0.2831]], "relaxed_in": "r²SCAN", "before_relaxation": {"source": "a calculated one from the Open Quantum Materials Database", "space_group": "C2/m", "cell": {"a": 8.106, "b": 5.344, "c": 7.137, "beta": 90.67}, "sites": [["Ca", "2a", 0, 0, 0], ["Zr", "2c", 0, 0, 0.5], ["P", "4i", 0.3623, 0, 0.7432], ["O", "4i", 0.2458, 0, 0.57], ["O", "4i", 0.2799, 0, 0.9309], ["O", "8j", 0.0267, 0.2615, 0.2777]]}}, "values": {"formation_energy_eV_per_atom": -3.027, "energy_above_hull_meV_per_atom": 42, "cohesive_energy_eV_per_atom": 6.13, "band_gap_eV": 4.32, "gap_is_direct": false, "least_direct_gap_eV": 4.33, "density_g_per_cm3": 3.38, "volume_Å3_per_atom": 13.16, "magnetic_order": "none", "dimensions_of_bonding": 3, "is_polar": false, "nearest_neighbours_Å": {"P–O": 1.5, "Zr–O": 2.03, "Ca–O": 2.33}, "neighbours": {"Ca": "6 O (2 at 2.33 and 4 at 2.49 Å) [CaO₆ octahedron, angles 69 to 111°; 4 more O at 3.29 Å]", "Zr": "6 O (2 at 2.03 and 4 at 2.12 Å) [ZrO₆ octahedron, angles 83 to 97°]", "P": "4 O (1 at 1.50, 1 at 1.54 and 2 at 1.56 Å)", "O1": "1 P at 1.54 Å and 1 Zr at 2.03 Å (P–O–Zr 143°)", "O2": "1 P at 1.50 Å and 1 Ca at 2.33 Å", "O3": "1 P at 1.56 Å, 1 Zr at 2.12 Å (P–O–Zr 133°) and 1 Ca at 2.49 Å"}, "shortest_distances_of_other_pairs_Å": {"Ca–Zr": 3.6}, "lowest_mixture_of_other_formulas": [{"formula": "CaZr4(PO4)6", "space_group": "R-3", "share_of_atoms": 0.729, "formation_energy_eV_per_atom": -3.02, "structure_is_from": "the Materials Project"}, {"formula": "Ca3(PO4)2", "space_group": "R3", "share_of_atoms": 0.271, "formation_energy_eV_per_atom": -3.138, "structure_is_from": "the Materials Project"}], "energy_above_that_mixture_meV_per_atom": 25}, "notes_on_the_results": {"notes": ["The crystal lies 42 meV per atom above another structure of this formula, one from the Materials Project in space group Pnma. That structure has a formation energy of −3.069 eV per atom and 12.8 Å³ per atom, and is listed with 48 atoms in its primitive cell. On its own mesh of k-points, that structure's gap is 5.1 eV in r²SCAN.", "No moments survive from a start with parallel spins.", "The band gap is indirect, from a point near k = (0.33, 0, −0.07) to the zone-boundary point k = (1, 0, 0). The least direct gap lies at the zone-boundary point k = (1, 0, 0). Here k is in the reciprocal axes of the conventional cell."]}, "run_times": {"relaxation_and_ground_state": ["The learned potential PET-MAD, first guess at the structure, which DFT may not use (12 atoms): 12 s on 4 vCPUs (AMD EPYC).", "r²SCAN single point, 2 runs (12 atoms): 10 s (60 k-points, spin-polarised) and 13 s (240 k-points) on 4 vCPUs (AMD EPYC).", "r²SCAN relaxation (12 atoms, 60 k-points, 5 steps): 9 s on 4 vCPUs (AMD EPYC).", "r²SCAN single point with band energies (12 atoms, 60 k-points, bands at 130 k-points): 8 s on 16 vCPUs (AMD EPYC).", "r²SCAN single point with band energies (12 atoms, 60 k-points, bands at 15 k-points): 5 s on 4 vCPUs (AMD EPYC).", "Together these used 5.4 vCPU-minutes."]}}